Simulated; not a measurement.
{"formula": "RbVO(P2O7)", "space_group": "P2_1/c", "property": "elastic stiffness", "method": {"name": "r²SCAN, from the stresses under strains of about 1% with the atoms relaxed, at 0 K", "program": "dft", "known_error": "In our tests of r²SCAN on semiconductors and insulators without moments, the bulk modulus was typically 6% from the measured one (167 crystals), and the shear modulus 4%, mostly too high (57)."}, "notes": ["The constants are the independent ones, in Voigt's notation, with x along a and y in the plane of a and b.", "The first three moduli are a polycrystal's, as Hill's means of Reuss's and Voigt's bounds, and they give the sound speeds and the Debye temperature. The hydrostatic bulk modulus is a single crystal's, in the limit of zero pressure. The minimum conductivity is Cahill's estimate of what vibrations alone would carry in the same solid fully disordered, at high temperature, and isn't the crystal's.", "An elastically stable crystal can still have unstable vibrations.", "The remaining notes are on the crystal's structure and ground state.", "In our tests on thirteen oxides of pentavalent V, the gap in r²SCAN was from 13% narrower than the measured one to 30% wider, and more often wider."], "caution": "Some of these results are doubtful; see the notes after them.", "values": {"bulk_modulus_GPa": 27.6, "shear_modulus_GPa": 17.7, "young_modulus_GPa": 43.6, "poisson_ratio": 0.24, "elastically_stable": true, "elastic_constants_GPa": {"C11": 115, "C12": 22.3, "C13": 12.6, "C22": 65.7, "C23": 10.4, "C33": 37.3, "C44": 10.9, "C55": 7.2, "C66": 39.1, "C15": -7.8, "C25": -2.9, "C35": -7.9, "C46": -3.3}, "density_g_per_cm3": 3.06, "hydrostatic_bulk_modulus_GPa": 20.8, "bulk_modulus_bounds_GPa": [20.8, 34.3], "shear_modulus_bounds_GPa": [12.3, 23.0], "universal_anisotropy_index": 5.0, "bulk_over_shear_modulus": 1.56, "young_moduli_along_x_y_z_GPa": [101, 59.6, 27.8], "linear_compressibilities_along_x_y_z_per_TPa": [6.35, 10.1, 31.5], "longitudinal_sound_speed_km_per_s": 4.08, "transverse_sound_speed_km_per_s": 2.4, "mean_sound_speed_km_per_s": 2.66, "debye_temperature_K": 323, "minimum_lattice_thermal_conductivity_W_per_m_K": 0.82}, "structure": {"cell": {"a": 4.694, "b": 9.078, "c": 16.617, "beta": 91.62}, "sites": [["Rb", "4e", 0.1487, 0.1654, 0.4187], ["V", "4e", 0.1033, 0.0851, 0.1656], ["P", "4e", 0.3515, 0.0879, 0.7416], ["P", "4e", 0.4077, 0.7043, 0.9002], ["O", "4e", 0.0356, 0.0229, 0.8981], ["O", "4e", 0.0958, -0.0185, 0.7415], ["O", "4e", 0.1615, 0.739, 0.3459], ["O", "4e", 0.2846, 0.253, 0.2554], ["O", "4e", 0.3501, 0.1825, 0.0922], ["O", "4e", 0.3201, 0.6427, 0.9781], ["O", "4e", 0.4141, 0.5335, 0.7003], ["O", "4e", 0.4647, 0.0686, 0.6516]], "relaxed_in": "r²SCAN", "starting_structure": "a measured one from the Crystallography Open Database"}, "ground_state": {"method": "r²SCAN", "program": "dft", "energy_above_hull_meV_per_atom": 0, "magnetic_order": "none"}, "notes_on_the_results": {"notes": ["The crystal is so anisotropic that its polycrystal's moduli are only a rough guide.", "The remaining notes are on the crystal's structure and ground state.", "Learned potentials relaxed some other structures of this formula and put them higher, and DFT didn't calculate them, so one may still be lower."]}, "run_times": {"this_property": ["r²SCAN relaxation in a fixed cell for the elastic constants, 9 runs (48 atoms, 24 k-points): from 35 s (6 steps) to 2.7 min (10 steps) on 16 vCPUs, summing to 11 min."]}}